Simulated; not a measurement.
{"formula": "PuPt", "space_group": "Cmcm", "property": "altermagnetism and spin splitting", "method": {"name": "r²SCAN", "program": "dft", "known_error": "Its classing of a given order agreed with a second analysis for all 137 antiferromagnets in our tests, so it is as sure as the calculated order and structure."}, "notes": ["The values leave out spin–orbit coupling.", "The remaining notes are on the crystal's structure and ground state.", "A partly filled 5f shell has several states in r²SCAN, and a calculation can end in one that is up to 0.1 eV per atom above the lowest, with another gap and another ranking of the magnetic orders. In our tests, r²SCAN's volumes for metals with moments on plutonium ran from 6% too small to 10% too large.", "The moments on plutonium are the spins alone, without the orbital moment, which opposes the spin and is usually as large or larger. The real moments on plutonium, and their order, may be quite different, and in many such metals they vanish. With five 5f electrons plutonium's real moment is about 1 μB at most, and with six it is zero, so a larger spin here doesn't mean a larger real moment.", "DFT can miss strong correlation in the 5f bands of plutonium, so the real states at the Fermi level may be quite different.", "r²SCAN can give a metal moments that are too large, or that the real one lacks, and can choose the wrong order."], "caution": "The crystal's structure or ground state is in some doubt; see the notes after the results.", "values": {"is_altermagnet": false, "largest_spin_moment_within_a_sphere_μB": 4.89}, "structure": {"cell": {"a": 3.883, "b": 10.869, "c": 4.392}, "sites": [["Pu", "4c", 0, 0.1375, 0.25], ["Pt", "4c", 0, 0.4102, 0.25]], "relaxed_in": "r²SCAN", "starting_structure": "a calculated one from the Materials Project"}, "ground_state": {"method": "r²SCAN", "program": "dft", "energy_above_hull_meV_per_atom": 0, "magnetic_order": "antiferromagnetic", "kind_of_order_is_decided_in_this_method": false}, "notes_on_the_results": {"notes": ["In the calculated order, spins are parallel out to 3.71 Å, and opposed in all of the Pu–Pu pairs at 3.82 Å and in none at 3.88 Å. The real crystal's pattern can be another.", "It isn't an altermagnet, since a translation takes one spin's atoms to the other's, which makes the two spins' bands the same at every k-point. None of the orders that were searched is one.", "The remaining notes are on the crystal's structure and ground state.", "The magnetic order is undecided, since the lowest states are too close to rank with confidence.", "Spin–orbit coupling takes the ground state's density of states at the Fermi level from 0.85 to 1.10 per eV per atom. So large a change may come from a sharp peak, and is then unreliable."]}}